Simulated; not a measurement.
{"material": "amorphous La₂Si₂O₇", "defect": "Fe in place of Si", "method": "These results are calculated by density functional theory, in the hybrid HSE06 unless a key names another functional. The film is modelled by 6 periodic cells, with no surface, which were chosen from 8 for a low energy, a wide gap and few dangling bonds. First the learned potential PET-MAD-S 1.6 quenched them from the melt at about 70 K/ps, with springs to keep hot anions from pairing. r²SCAN then aged each by keeping whichever of over 100 local disturbances lowered it, and r²SCAN+rVV10 relaxed it to zero stress. Plain r²SCAN then relaxed its atoms once more. Each site is a random Si atom of a cell. The film only relaxes about the defect, and isn't melted or annealed with it, so an impurity that was there during growth may be bonded otherwise. Our plane-wave PAW DFT code relaxed each charge at fixed volume and spin, first in r²SCAN (500 eV) from distorted starts and from the neighbouring charges' structures, and then in HSE06 (450 eV) from the best of those, and at some sites also from the bond that two holes make in the cell with nothing added, at Γ. Spin–orbit coupling and zero-point motion are left out. Charged cells have Kumagai and Oba's correction, and vertical levels that of Gake et al., both in our own code, with the film's dielectric constants from perturbation theory in r²SCAN, at Γ in one to three of its cells. A carrier that is trapped away from the defect gets a point charge of its own, even in a neutral cell. Where such a neutral has one pair and no spin, the defect's point charge is shifted by the dipole of the ions' moves. With a distant carrier the correction is rough, and can be off by more than the error stated below.", "known_error": "In our tests, mostly on vacancies, H and main-group guests in oxides and nitrides, a site's thermodynamic level in HSE06 moved by 0.05 eV in VASP at the same structures (root mean square), by 0.2 in a cell four times as large, and by 0.2 with 60% more starts, which moved a mean of six sites by 0.1. Most hardly moved, and a few by 1 eV or more. Those starts moved HSE06's vertical levels by 0.4 eV, and formation energies in both HSE06 and r²SCAN by 0.2, apart from two sites in Si₃N₄. Where we compared them, HSE06's gaps of such cells lay from about 1.5 eV under measured ones (SiO₂ and AlN) to about 1 over (Nb₂O₅), so whether a level near an edge is in a real film's gap isn't settled.", "check_against_measurements": "In HSE06, eleven vertical levels in amorphous oxides were 0.9 eV from measured absorption, photoemission and detrapping energies (root mean square), which misses our bar of 0.6, though an absorption also has the attraction that these leave out. The error in a change was 1.2 eV, against 2.1 for predicting none. HSE06's thermodynamic levels in two silicate glasses failed against redox potentials in melts: under 80% of pairs were in order, and changes were worse than predicting none. A melt compensates each charge and these cells don't, and the errors follow the defect's charge, by about 1 eV for each unit.", "definitions": "A level is the Fermi level at which two relaxed charges are equal in energy, whatever barrier lies between them. A vertical level keeps the atoms of its first charge, and has no attraction between electron and hole. Each method's edges are its own highest filled and lowest empty levels of the same cell with nothing added. They can be tail states, and they and the film's own traps can lie on the miscoordinated atoms that a fast quench leaves. U is the level at which a charge gains an electron less that at which it loses one. It is given only at sites where every carrier is on or beside the defect, and the spin on the Fe changes in both steps with no bond between anions made or broken, so its mean needn't be the difference of the mean levels. A carrier counts as spread if under about half of it lies in a sphere of 15 atoms' volume. So small a cell can't hold a shallow, hydrogen-like state. A state with no unpaired electron is spin-restricted. Each method has its own state of each charge, which is the lowest that it found before any correction, except that one with a spread carrier has to be 0.7 eV lower to count, and one with a carrier trapped elsewhere 0.5 eV. Charges that weren't tried can be lower, as the film itself can trap further carriers. A bond is any contact within 0.45 Å of the covalent radii's sum that no third atom bridges at over 80°. But two cations, or two anions, that have two N or O neighbours in common count as bonded only if they share a filled orbital near the gap. Formation energies have the Fermi level at the method's own valence edge, and exchange atoms with bcc Fe and Si. They leave out what the glass itself gained, where undoing the defect shows a gain. If the Fe held all the change, its formal valence would be the charge plus 4.", "charges_tried": ["+1", "0", "−1", "−2", "−3"], "sites": 6, "levels": [{"charges": "+1/0", "above_valence_edge_in_hse06_ev": null, "below_conduction_edge_in_hse06_ev": null, "above_valence_edge_by_site_in_hse06_ev": [null, null, 1.0, 1.47, 1.76, 2.22], "above_valence_edge_where_all_carriers_are_on_or_beside_the_defect_in_hse06_ev": null, "above_valence_edge_in_r2scan_ev": null, "notes_on_hse06": ["At 2 of the 6 sites there is no value, as at charge +1 two holes may do better in the bond that they make in the cell with nothing added, which the search didn't settle.", "At 2 of the 6 sites a carrier lies mainly on the film's atoms beyond the defect's first neighbours at charge +1, in a trap that the film has anyway or that the defect made."]}, {"charges": "0/−1", "above_valence_edge_in_hse06_ev": {"mean": 1.55, "standard_deviation": 0.42, "sites": 6}, "below_conduction_edge_in_hse06_ev": {"mean": 4.28, "standard_deviation": 0.36, "sites": 6}, "above_valence_edge_by_site_in_hse06_ev": [1.84, 1.35, 2.13, 1.72, 1.29, 0.99], "above_valence_edge_in_r2scan_ev": {"mean": 1.35, "standard_deviation": 0.37, "sites": 6}}, {"charges": "−1/−2", "above_valence_edge_in_hse06_ev": {"mean": 3.88, "standard_deviation": 0.23, "sites": 6}, "below_conduction_edge_in_hse06_ev": {"mean": 1.96, "standard_deviation": 0.11, "sites": 6}, "above_valence_edge_by_site_in_hse06_ev": [4.13, 3.86, 4.07, 3.69, 3.52, 3.99], "above_valence_edge_in_r2scan_ev": {"mean": 3.28, "standard_deviation": 0.19, "sites": 6}}, {"charges": "−2/−3", "above_valence_edge_in_hse06_ev": {"mean": 5.27, "standard_deviation": 0.47, "sites": 6}, "below_conduction_edge_in_hse06_ev": {"mean": 0.56, "standard_deviation": 0.3, "sites": 6}, "above_valence_edge_by_site_in_hse06_ev": [5.65, 5.41, 5.7, 5.1, 4.41, 5.35], "above_valence_edge_where_all_carriers_are_on_or_beside_the_defect_in_hse06_ev": {"mean": 5.25, "standard_deviation": 0.53, "sites": 5}, "above_valence_edge_in_r2scan_ev": {"mean": 4.37, "standard_deviation": 0.48, "sites": 6}, "notes_on_hse06": ["At 1 of the 6 sites a carrier lies mainly on the film's atoms beyond the defect's first neighbours at charge −3, in a trap that the film has anyway or that the defect made."]}, {"charges": "+1/−1", "above_valence_edge_in_hse06_ev": null, "below_conduction_edge_in_hse06_ev": null, "above_valence_edge_by_site_in_hse06_ev": [null, null, 1.56, 1.6, 1.53, 1.61], "above_valence_edge_where_all_carriers_are_on_or_beside_the_defect_in_hse06_ev": null, "above_valence_edge_in_r2scan_ev": null, "notes_on_hse06": ["At 2 of the 6 sites there is no value, as at charge +1 two holes may do better in the bond that they make in the cell with nothing added, which the search didn't settle.", "At 2 of the 6 sites a carrier lies mainly on the film's atoms beyond the defect's first neighbours at charge +1, in a trap that the film has anyway or that the defect made."]}], "vertical_levels": [{"from_charge": "+1", "to_charge": "0", "above_valence_edge_in_hse06_ev": null, "below_conduction_edge_in_hse06_ev": null, "above_valence_edge_by_site_in_hse06_ev": [null, null, 2.59, 4.36, null, null], "notes_on_hse06": ["At 4 of the 6 sites there is no value, as a carrier lay away from the defect, the orbital nearest the gap wasn't the defect's, the changed state wasn't found on it, a calculation failed, or a relaxed state is in doubt. Any mean leaves such sites out."]}, {"from_charge": "0", "to_charge": "+1", "above_valence_edge_in_hse06_ev": {"mean": -0.2, "standard_deviation": 0.1, "sites": 2}, "below_conduction_edge_in_hse06_ev": {"mean": 6.25, "standard_deviation": 0.06, "sites": 2}, "above_valence_edge_by_site_in_hse06_ev": [-0.13, null, -0.28, null, null, null], "notes_on_hse06": ["At 2 of the 6 sites it lies within the valence band.", "At 4 of the 6 sites there is no value, as a carrier lay away from the defect, the orbital nearest the gap wasn't the defect's, the changed state wasn't found on it, a calculation failed, or a relaxed state is in doubt. Any mean leaves such sites out."]}, {"from_charge": "0", "to_charge": "−1", "above_valence_edge_in_hse06_ev": {"mean": 3.21, "standard_deviation": 0.49, "sites": 6}, "below_conduction_edge_in_hse06_ev": {"mean": 2.62, "standard_deviation": 0.41, "sites": 6}, "above_valence_edge_by_site_in_hse06_ev": [3.76, 2.9, 3.76, 3.23, 3.12, 2.5]}, {"from_charge": "−1", "to_charge": "0", "above_valence_edge_in_hse06_ev": {"mean": 0.29, "standard_deviation": 0.25, "sites": 5}, "below_conduction_edge_in_hse06_ev": {"mean": 5.56, "standard_deviation": 0.24, "sites": 5}, "above_valence_edge_by_site_in_hse06_ev": [0.42, 0.05, 0.52, 0.46, 0.0, null], "notes_on_hse06": ["At 1 of the 6 sites it lies within the valence band.", "At 1 of the 6 sites there is no value, as a carrier lay away from the defect, the orbital nearest the gap wasn't the defect's, the changed state wasn't found on it, or a calculation failed. Any mean leaves such sites out."]}, {"from_charge": "−1", "to_charge": "−2", "above_valence_edge_in_hse06_ev": {"mean": 5.38, "standard_deviation": 0.31, "sites": 6}, "below_conduction_edge_in_hse06_ev": {"mean": 0.45, "standard_deviation": 0.31, "sites": 6}, "above_valence_edge_by_site_in_hse06_ev": [5.53, 5.23, 5.4, 5.89, 4.97, 5.28], "notes_on_hse06": ["At 1 of the 6 sites it lies within the conduction band."]}, {"from_charge": "−2", "to_charge": "−1", "above_valence_edge_in_hse06_ev": {"mean": 2.36, "standard_deviation": 0.36, "sites": 6}, "below_conduction_edge_in_hse06_ev": {"mean": 3.48, "standard_deviation": 0.24, "sites": 6}, "above_valence_edge_by_site_in_hse06_ev": [2.73, 2.44, 2.54, 1.79, 2.07, 2.59]}, {"from_charge": "−2", "to_charge": "−3", "above_valence_edge_in_hse06_ev": {"mean": 6.44, "standard_deviation": 0.39, "sites": 2}, "below_conduction_edge_in_hse06_ev": {"mean": -0.6, "standard_deviation": 0.06, "sites": 2}, "above_valence_edge_by_site_in_hse06_ev": [6.72, null, null, null, 6.17, null], "notes_on_hse06": ["At 2 of the 6 sites it lies within the conduction band.", "At 4 of the 6 sites there is no value, as a carrier lay away from the defect, the orbital nearest the gap wasn't the defect's, the changed state wasn't found on it, or a calculation failed. Any mean leaves such sites out."]}, {"from_charge": "−3", "to_charge": "−2", "above_valence_edge_in_hse06_ev": {"mean": 3.87, "standard_deviation": 0.59, "sites": 5}, "below_conduction_edge_in_hse06_ev": {"mean": 1.98, "standard_deviation": 0.4, "sites": 5}, "above_valence_edge_by_site_in_hse06_ev": [4.3, 3.91, 4.41, 3.82, 2.91, null], "notes_on_hse06": ["At 1 of the 6 sites there is no value, as a carrier lay away from the defect, the orbital nearest the gap wasn't the defect's, the changed state wasn't found on it, or a calculation failed. Any mean leaves such sites out."]}], "u_by_charge_in_hse06_ev": {"0": null, "−1": {"mean": 2.32, "standard_deviation": 0.39, "sites": 6}, "−2": {"mean": 1.4, "standard_deviation": 0.29, "sites": 5}}, "states_in_hse06": [{"charge": "+1", "sites_by_where_its_carriers_lie": null, "sites_where_it_is_the_lowest_of_the_charges_tried_somewhere_in_the_gap": 4, "sites_where_the_lowest_charge_is_unknown_as_one_has_no_energy": 2, "sites_by_unpaired_electrons": null, "sites_by_element_with_most_spin": null, "sites_with_a_new_bond_between_anions": null, "spin_on_the_added_Fe_where_the_state_has_unpaired_electrons": null, "bonds_of_the_added_Fe": null, "formation_energy_in_r2scan_ev": null}, {"charge": "0", "sites_by_where_its_carriers_lie": {"on or beside the defect": 6}, "sites_where_it_is_the_lowest_of_the_charges_tried_somewhere_in_the_gap": 2, "sites_where_the_lowest_charge_is_unknown_as_one_has_no_energy": 2, "sites_by_unpaired_electrons": {"4": 6}, "sites_by_element_with_most_spin": {"Fe": 6}, "spin_on_the_added_Fe_where_the_state_has_unpaired_electrons": {"mean": 3.35, "standard_deviation": 0.07, "sites": 6}, "bonds_of_the_added_Fe": {"O": {"mean_number": 4.2, "mean_length_angstrom": 1.79}}, "formation_energy_in_r2scan_ev": {"mean": 5.55, "standard_deviation": 0.18, "sites": 6}}, {"charge": "−1", "sites_by_where_its_carriers_lie": {"on or beside the defect": 6}, "sites_where_it_is_the_lowest_of_the_charges_tried_somewhere_in_the_gap": 4, "sites_where_the_lowest_charge_is_unknown_as_one_has_no_energy": 2, "sites_by_unpaired_electrons": {"5": 6}, "sites_by_element_with_most_spin": {"Fe": 6}, "spin_on_the_added_Fe_where_the_state_has_unpaired_electrons": {"mean": 4.12, "standard_deviation": 0.04, "sites": 6}, "bonds_of_the_added_Fe": {"O": {"mean_number": 4.0, "mean_length_angstrom": 1.86}}, "formation_energy_in_r2scan_ev": {"mean": 6.9, "standard_deviation": 0.36, "sites": 6}}, {"charge": "−2", "sites_by_where_its_carriers_lie": {"on or beside the defect": 6}, "sites_where_it_is_the_lowest_of_the_charges_tried_somewhere_in_the_gap": 4, "sites_where_the_lowest_charge_is_unknown_as_one_has_no_energy": 2, "sites_by_unpaired_electrons": {"4": 6}, "sites_by_element_with_most_spin": {"Fe": 6}, "spin_on_the_added_Fe_where_the_state_has_unpaired_electrons": {"mean": 3.62, "standard_deviation": 0.03, "sites": 6}, "bonds_of_the_added_Fe": {"O": {"mean_number": 4.2, "mean_length_angstrom": 2.01}}, "formation_energy_in_r2scan_ev": {"mean": 10.18, "standard_deviation": 0.42, "sites": 6}}, {"charge": "−3", "sites_by_where_its_carriers_lie": {"on or beside the defect": 5, "some trapped elsewhere in the film": 1}, "sites_where_it_is_the_lowest_of_the_charges_tried_somewhere_in_the_gap": 4, "sites_where_the_lowest_charge_is_unknown_as_one_has_no_energy": 2, "sites_by_unpaired_electrons": {"3": 6}, "sites_by_element_with_most_spin": {"Fe": 6}, "the_guests_spin_and_bonds_are_of": "the 5 of these sites with no carrier elsewhere", "spin_on_the_added_Fe_where_the_state_has_unpaired_electrons": {"mean": 3.08, "standard_deviation": 0.09, "sites": 5}, "bonds_of_the_added_Fe": {"O": {"mean_number": 3.2, "mean_length_angstrom": 1.97}, "La": {"mean_number": 0.2, "mean_length_angstrom": 3.27}}, "formation_energy_in_r2scan_ev": {"mean": 14.55, "standard_deviation": 0.7, "sites": 6}}], "film": {"cells": 6, "atoms_in_a_cell": {"La": 20, "O": 70, "Si": 20}, "atoms_of_all_its_cells_by_number_of_bonds_in_r2scan": {"La": {"6": 12, "7": 42, "8": 59, "9": 7}, "O": {"2": 26, "3": 247, "4": 147}, "Si": {"4": 120}}, "density_in_r2scan_rvv10_g_per_cm3": 4.7, "static_dielectric_constant_in_r2scan": 13.55, "electronic_dielectric_constant_in_r2scan": 3.26, "gap_in_hse06_ev": 5.83, "gap_in_r2scan_ev": 4.61, "cells_found_to_trap_one_hole_stably_with_nothing_added_in_hse06": "6 of 6", "level_of_that_hole_above_valence_edge_in_hse06_ev": {"mean": 1.02, "standard_deviation": 0.19, "sites": 6}, "cells_found_to_trap_one_electron_stably_with_nothing_added_in_hse06": "6 of 6", "level_of_that_electron_above_valence_edge_in_hse06_ev": {"mean": 5.15, "standard_deviation": 0.28, "sites": 6}}, "run_times": ["a batch of r²SCAN relaxations in our DFT code, 159 runs (110 atoms): 13 to 1,407 s each on 16 vCPUs (AMD EPYC, Intel Xeon).", "a batch of HSE06 relaxations in our DFT code, 56 runs (110 atoms): 49 to 3,648 s each on 16 vCPUs (AMD EPYC, Intel Xeon).", "a batch of HSE06 single points in our DFT code, 6 runs (110 atoms): 446 to 4,951 s each on 16 vCPUs (AMD EPYC).", "a further HSE06 relaxation in our DFT code, 4 runs (110 atoms): 280 to 754 s each on 16 vCPUs (Intel Xeon).", "a further r²SCAN relaxation in our DFT code, 3 runs (110 atoms): 52 to 86 s each on 16 vCPUs (Intel Xeon)."]}